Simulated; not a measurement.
{"formula": "Tl2Fe3S4", "space_group": "Ibam", "property": "surface energy and band edges", "of": {"face": "(1 2 3)", "termination": "2 Fe, with Fe at 0.10 Å beneath it as cut"}, "method": {"name": "r²SCAN on a slab, with HSE06 for the band edges that are marked so", "program": "The DFT code, and the DFT code, with its own PAW data, for the crystal's HSE06 gap without symmetry, and for the change in its valence band's top from a run with symmetry", "known_error": "Magnets with a gap are untested, and on ten faces of other crystals ionisation energies were on average 0.8 eV too low in r²SCAN and 0.4 eV off in HSE06, and up to 1.7 and 1.1 too low."}, "notes": ["The slab was started in the crystal's magnetic order, and no other was tried at the face.", "The band edges are the crystal's own, and leave out the face's states in the gap.", "The moments are sizes, for each element's outermost atoms, however deep those lie. Each is within a sphere whose radius is about 0.4 of its atom's shortest bond, so a change in that bond at the face changes the value by that alone.", "The slab's atoms weren't shaken in DFT, so any distortion that orders the orbitals at the face may have been missed. In our tests with a U on six faces whose ions have a choice of orbitals, shaking lowered two surface energies, by 12 and 23%.", "The slab is bare and stoichiometric. A learned potential (PET-OMat) chose its cut and starting positions, from which r²SCAN relaxed it, with its middle held. A reconstruction may have been missed.", "The remaining notes are on the crystal's structure and ground state.", "r²SCAN's large moments can open a gap in a chalcogenide or pnictide of Fe, Co or Ni that is really a metal, as FeSe is, though a real gap may also be over twice as wide.", "r²SCAN can choose the wrong magnetic order, or give one to a crystal that really has none."], "caution": "Some of these results are doubtful; see the notes after them.", "values": {"surface_energy_J_per_m2": 0.43, "ionisation_energy_eV": 4.32, "electron_affinity_eV": 3.92, "ionisation_energy_hse06_eV": 5.03, "electron_affinity_hse06_eV": 3.27, "gap_at_face_eV": 0.2, "empty_surface_states_below_conduction_bottom_eV": 0.2, "tensile_surface_stress_averaged_over_directions_N_per_m": 0.1, "outer_atoms_move_out_from_slab_middle_A": {"Fe": {"least": -0.65, "greatest": -0.28}}, "moment_within_spheres_of_topmost_atoms_μB": {"Fe": 3.07}, "their_moment_within_spheres_in_the_crystal_μB": {"Fe": 3.21}}, "structure": {"cell": {"a": 5.397, "b": 10.543, "c": 13.666}, "sites": [["Tl", "8j", 0.237, 0.3759, 0], ["Fe", "4a", 0, 0, 0.25], ["Fe", "8g", 0, 0.2584, 0.25], ["S", "16k", 0.2389, 0.1285, 0.1487]], "relaxed_in": "r²SCAN", "starting_structure": "a measured one from the Crystallography Open Database", "slab": {"atoms": 108, "thickness_A": 17.4, "surface_cell": {"a": 9.07, "b": 15.09, "gamma": 101.4}}}, "ground_state": {"method": "r²SCAN", "program": "dft", "energy_above_hull_meV_per_atom": 0, "magnetic_order": "antiferromagnetic"}, "notes_on_the_results": {"notes": ["The band edges in HSE06 rest on its gap for the crystal, of 1.76 eV. For the crystal, HSE06 was run without symmetry, from five starts, in each of which it was first converged with the atoms moved at random by about 0.03 Å in each coordinate. Only one of them reached the state that is given. That state lies 15 meV per atom below the one that HSE06 reaches from the usual start, with symmetry, on the same structure. Further starts, or a larger cell, might reach a lower state. The structure wasn't relaxed in HSE06's state, and any distortion would change the gap.", "In HSE06 the crystal and the slab may have their open shells in different states, so its band edges are less sure.", "The cut breaks 11.9 Tl–S (3.27 to 3.46 Å) and 4.5 Fe–S (2.29 to 2.32 Å) bonds per nm², besides 3.0 Fe–Fe (2.72 to 2.82 Å) and 2.2 Tl–Tl (3.66 to 3.79 Å) contacts, for the two new faces together.", "The values leave out spin–orbit coupling, which takes the crystal's gap from 0.40 to 0.40 eV, and can move both band edges.", "The remaining notes are on the crystal's structure and ground state.", "In its magnetic order, a distortion strains the crystal by up to 0.4% and shifts atoms by up to 0.09 Å, which is averaged out in the structure that is given.", "The ground state's band edges weren't searched for again with spin–orbit coupling, so its gap with that may be too wide."]}, "run_times": {"this_property": ["The learned potential PET-OMat, first guess at the structure, which DFT may not use (36 atoms): 10 s on 4 vCPUs (AMD EPYC).", "The learned potential PET-OMat, screening and relaxations of candidate slabs, 6 runs: from 17 s (at most 96 atoms) to 9.2 min (at most 183 atoms, 6 faces) on 16 vCPUs, summing to 18 min.", "r²SCAN single point, 16 runs (spin-polarised): from 14 s (36 atoms, 45 k-points) to 13 min (108 atoms, 16 k-points, cell with vacuum) on 16 vCPUs, summing to 86 min.", "r²SCAN single point, 3 runs (spin-polarised, cell with vacuum): from 13 min (180 atoms, 18 k-points) to 27 min (108 atoms, 36 k-points) on 32 vCPUs (Intel Xeon), summing to 57 min.", "r²SCAN relaxation in a fixed cell, 8 runs (spin-polarised, cell with vacuum): from 2.5 min (72 atoms, 9 k-points, 7 steps) to 30 min (108 atoms, 6 k-points, 13 steps) on 16 vCPUs, summing to 1.7 h.", "r²SCAN relaxation in a fixed cell, 2 runs (180 atoms, 8 k-points, spin-polarised, cell with vacuum): 9.1 min (8 steps) and 11 min (6 steps) on 32 vCPUs (Intel Xeon).", "r²SCAN single point with band energies, 4 runs (spin-polarised): from 11 s (36 atoms, 12 k-points, bands at 1 k-point) to 20 min (108 atoms, 8 k-points, bands at 14 k-points, cell with vacuum) on 16 vCPUs (Intel Xeon), summing to 37 min.", "HSE06 single point with band energies (36 atoms, 12 k-points, bands at 2 k-points, spin-polarised): 48 s on 32 vCPUs (AMD EPYC).", "HSE06 single point, 2 runs (72 atoms, 4 k-points, spin-polarised, cell with vacuum): 35 to 38 min each on 16 vCPUs (Intel Xeon).", "HSE06 single point, out of memory, 2 runs (108 atoms, 6 k-points, spin-polarised, cell with vacuum): 75 s to 2.1 min each on 16 vCPUs (Intel Xeon).", "HSE06 single point with band energies (36 atoms, 12 k-points, spin-polarised, from the usual start, bands at 2 k-points): 2.1 min on 16 vCPUs (Intel Xeon).", "HSE06 search for a lower state (36 atoms, 12 k-points, spin-polarised, without symmetry, with all 5 starts and their SCFs on moved atoms, bands at 6 k-points): 31 min on 16 vCPUs (Intel Xeon).", "Together these used 136 vCPU-hours.", "These runs were for 5 cuts of its faces together."]}}